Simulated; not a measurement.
{"formula": "Cs4Ta2S11", "space_group": "Pca2_1", "property": "electric field gradients and quadrupole couplings", "method": {"name": "r²SCAN+rVV10", "program": "dft", "known_error": "In our tests on 74 crystals, 83 quadrupole couplings of various elements lay typically 10% from the measured ones, and within 25% four times in five, though small ones can be far off."}, "notes": ["The gradients are for atoms at rest. Vzz is the tensor's principal value of largest size. A coupling is the size of eQVzz/h, for the isotope's tabulated quadrupole moment Q (Stone, IAEA, INDC(NDS)-0833, 2021). A site's number counts its element's sites in the structure's order.", "Spin–orbit coupling is left out, which can move the gradients at and beside Ta. In our tests it moved some heavy elements' by next to nothing, and Bi's in Bi₂Se₃ by over half.", "The remaining notes are on the crystal's structure and ground state.", "The gap in r²SCAN+rVV10 is typically 20 to 30% too narrow, by our tests."], "caution": "Some of these results are doubtful; see the notes after them.", "structure": {"cell": {"a": 13.848, "b": 8.001, "c": 18.224}, "sites": [["Cs", "4a", 0.0435, 0.1934, 0], ["Cs", "4a", 0.0717, 0.1791, 0.3016], ["Cs", "4a", 0.2065, 0.8137, 0.1508], ["Cs", "4a", 0.2339, 0.6604, 0.9004], ["Ta", "4a", 0.0787, 0.2656, 0.745], ["Ta", "4a", 0.1273, 0.2254, 0.5586], ["S", "4a", 0.03, 0.4645, 0.6461], ["S", "4a", 0.0337, 0.7391, 0.0055], ["S", "4a", 0.0419, 0.0491, 0.6509], ["S", "4a", 0.0591, 0.7419, 0.3091], ["S", "4a", 0.0705, 0.4154, 0.4593], ["S", "4a", 0.112, 0.5642, 0.7313], ["S", "4a", 0.1734, 0.0371, 0.8008], ["S", "4a", 0.1916, 0.0185, 0.4913], ["S", "4a", 0.193, 0.2692, 0.8488], ["S", "4a", 0.2386, 0.4208, 0.0737], ["S", "4a", 0.2498, 0.2487, 0.6585]], "relaxed_in": "r²SCAN+rVV10", "starting_structure": "a measured one from the Crystallography Open Database"}, "values": {"sites": {"Cs1": {"Vzz_1e21_V_per_m2": -5.07, "asymmetry": 0.11, "isotope": "133Cs", "quadrupole_coupling_size_MHz": 0.42, "highest_NQR_line_MHz": 0.09}, "Cs2": {"Vzz_1e21_V_per_m2": 6.13, "asymmetry": 0.78, "isotope": "133Cs", "quadrupole_coupling_size_MHz": 0.509, "highest_NQR_line_MHz": 0.102}, "Cs3": {"Vzz_1e21_V_per_m2": 4.18, "asymmetry": 0.12, "isotope": "133Cs", "quadrupole_coupling_size_MHz": 0.347, "highest_NQR_line_MHz": 0.074}, "Cs4": {"Vzz_1e21_V_per_m2": 6.61, "asymmetry": 0.33, "isotope": "133Cs", "quadrupole_coupling_size_MHz": 0.548, "highest_NQR_line_MHz": 0.116}, "Ta1": {"Vzz_1e21_V_per_m2": 14.7, "asymmetry": 0.45, "isotope": "181Ta", "quadrupole_coupling_size_MHz": 1130, "highest_NQR_line_MHz": 237}, "Ta2": {"Vzz_1e21_V_per_m2": 12.0, "asymmetry": 0.65, "isotope": "181Ta", "quadrupole_coupling_size_MHz": 922, "highest_NQR_line_MHz": 189}, "S1": {"Vzz_1e21_V_per_m2": 23.7, "asymmetry": 0.39, "Vzz_axis": "towards a neighbouring S", "isotope": "33S", "quadrupole_coupling_size_MHz": 39.8, "highest_NQR_line_MHz": 20.4}, "S2": {"Vzz_1e21_V_per_m2": 23.8, "asymmetry": 0.44, "Vzz_axis": "towards a neighbouring S", "isotope": "33S", "quadrupole_coupling_size_MHz": 39.9, "highest_NQR_line_MHz": 20.6}, "S3": {"Vzz_1e21_V_per_m2": -9.2, "asymmetry": 0.16, "Vzz_axis": "at 87° to its shortest bond (to Ta)", "isotope": "33S", "quadrupole_coupling_size_MHz": 15.4, "highest_NQR_line_MHz": 7.76}, "S4": {"Vzz_1e21_V_per_m2": -2.21, "asymmetry": 0.83, "Vzz_axis": "towards a neighbouring Ta", "isotope": "33S", "quadrupole_coupling_size_MHz": 3.71, "highest_NQR_line_MHz": 2.06}, "S5": {"Vzz_1e21_V_per_m2": 25.1, "asymmetry": 0.65, "Vzz_axis": "towards a neighbouring S", "isotope": "33S", "quadrupole_coupling_size_MHz": 42.2, "highest_NQR_line_MHz": 22.5}, "S6": {"Vzz_1e21_V_per_m2": 22.8, "asymmetry": 0.6, "Vzz_axis": "towards a neighbouring S", "isotope": "33S", "quadrupole_coupling_size_MHz": 38.2, "highest_NQR_line_MHz": 20.2}, "S7": {"Vzz_1e21_V_per_m2": 23.7, "asymmetry": 0.44, "Vzz_axis": "towards a neighbouring S", "isotope": "33S", "quadrupole_coupling_size_MHz": 39.7, "highest_NQR_line_MHz": 20.5}, "S8": {"Vzz_1e21_V_per_m2": 2.56, "asymmetry": 0.96, "Vzz_axis": "at 90° to its shortest bond (to Ta)", "isotope": "33S", "quadrupole_coupling_size_MHz": 4.29, "highest_NQR_line_MHz": 2.45}, "S9": {"Vzz_1e21_V_per_m2": 24.2, "asymmetry": 0.61, "Vzz_axis": "towards a neighbouring S", "isotope": "33S", "quadrupole_coupling_size_MHz": 40.7, "highest_NQR_line_MHz": 21.6}, "S10": {"Vzz_1e21_V_per_m2": 23.8, "asymmetry": 0.56, "Vzz_axis": "towards a neighbouring S", "isotope": "33S", "quadrupole_coupling_size_MHz": 39.9, "highest_NQR_line_MHz": 21.0}, "S11": {"Vzz_1e21_V_per_m2": 23.1, "asymmetry": 0.4, "Vzz_axis": "towards a neighbouring S", "isotope": "33S", "quadrupole_coupling_size_MHz": 38.8, "highest_NQR_line_MHz": 19.9}}}, "ground_state": {"method": "r²SCAN+rVV10", "program": "dft", "energy_above_hull_meV_per_atom": 2, "magnetic_order": "none"}, "notes_on_the_results": {"notes": ["By Löwdin's projections, S2's p orbital along the axis of Vzz holds 1.05 electrons, and the two across it 1.65 each on average; S5's p orbital along the axis of Vzz holds 1.04 electrons, and the two across it 1.66 each on average; S9's p orbital along the axis of Vzz holds 1.05 electrons, and the two across it 1.65 each on average. These counts move charge from anions to cations, so they compare only between sites with like neighbours, and to about 0.03 electron. In our tests such counts followed large changes of a gradient, but not always those of about 10%.", "Where the asymmetry is near 1, Vzz's sign and axis say little."]}, "run_times": {"this_property": ["r²SCAN+rVV10 single point with electric field gradients (68 atoms, 24 k-points): 7.1 min on 16 vCPUs (Intel Xeon).", "r²SCAN+rVV10 single point (68 atoms, 24 k-points): 4.0 min on 16 vCPUs (Intel Xeon).", "Together these used 2.9 vCPU-hours."]}}